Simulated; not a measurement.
{"formula": "K2MoO3(C2O4)·H2O", "space_group": "P2_1/c", "property": "spin–orbit splittings at the band edges", "method": {"name": "r²SCAN with spin–orbit coupling", "program": "dft", "known_error": "In our tests on 11 semiconductors with no atom heavier than tellurium, r²SCAN's split-off energies were typically 5% under the measured ones (in Carrier and Wei, arXiv:cond-mat/0403409), while its gaps are usually too narrow, and its spin splittings have had only one test against measurement (Sakano et al., arXiv:1205.3005)."}, "notes": ["The bands, and so the gap, were made self-consistent with spin–orbit coupling, with no atom moved.", "The crystal has an inversion, which with time reversal keeps every level twofold, so no band's spins are split.", "Coordinates of k are in the reciprocal axes of the conventional cell.", "The remaining notes are on the crystal's structure and ground state.", "In our tests on oxides, the gap in r²SCAN with a U missed measured ones by 0.5 eV on average, and was about as often too wide as too narrow."], "values": {"r²SCAN_gap_without_the_coupling_eV": 3.29, "r²SCAN_gap_with_the_coupling_eV": 3.25, "valence_top_at": "zone-boundary point k = (0.5, 0, 0)", "conduction_bottom_at": "near k = (0.21, 0.42, 0.42)", "valence_spin_splitting_meV": 0, "valence_spin_splitting_coefficient_α_eV_Å": 0, "conduction_spin_splitting_meV": 0, "conduction_spin_splitting_coefficient_α_eV_Å": 0}, "structure": {"cell": {"a": 8.623, "b": 12.614, "c": 7.374, "beta": 93.75}, "sites": [["K", "4e", 0.0932, 0.1106, 0.1964], ["K", "4e", 0.3658, 0.0143, 0.7237], ["Mo", "4e", 0.4361, 0.2336, 0.4321], ["H", "4e", 0.0018, 0.6215, 0.9216], ["H", "4e", 0.0758, 0.119, 0.7703], ["C", "4e", 0.2112, 0.7456, 0.5634], ["C", "4e", 0.271, 0.6321, 0.526], ["O", "4e", 0.0515, 0.0739, 0.6658], ["O", "4e", 0.0693, 0.7381, 0.0603], ["O", "4e", 0.1774, 0.5595, 0.4937], ["O", "4e", 0.2648, 0.1946, 0.9214], ["O", "4e", 0.317, 0.6853, 0.092], ["O", "4e", 0.3846, 0.1053, 0.3675], ["O", "4e", 0.4185, 0.6236, 0.5257], ["O", "4e", 0.4746, 0.2165, 0.675]], "relaxed_in": "r²SCAN+U+rVV10 (U = 2.7 eV on Mo)", "starting_structure": "a calculated one from the Materials Project"}, "ground_state": {"method": "r²SCAN+U+rVV10", "program": "dft", "energy_above_hull_meV_per_atom": 92, "magnetic_order": "none"}, "notes_on_the_results": {"notes": ["Without the coupling, neither edge is a threefold level that lies clear of the other bands, so no split-off energy is given."]}, "run_times": {"this_property": ["r²SCAN single point, 2 runs (60 atoms): 12 s (12 k-points) and 26 s (48 k-points) on 16 vCPUs (AMD EPYC).", "r²SCAN single point with band energies, 3 runs (60 atoms, 12 k-points): from 18 s (bands at 26 k-points) to 39 s (bands at 51 k-points) on 16 vCPUs (AMD EPYC), summing to 95 s.", "r²SCAN+SOC single point with band energies (60 atoms, 12 k-points, with a search for the band edges over many further k-points): 41 s on 16 vCPUs (AMD EPYC).", "Together these used 46 vCPU-minutes."]}}